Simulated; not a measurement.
{"formula": "BaNi4In6", "space_group": "I-42m", "property": "relaxed structure and formation energy", "method": {"name": "r²SCAN", "program": "dft", "known_error": "On alloys and other crystals with few anions or none in our tests, it missed measured formation enthalpies by 0.05 eV per atom and volumes by 1.5% on average. Its competing phases and elements may have used any of our builds. Put on one zero, their energies agreed within 0.13 meV per atom in nine of ten, but about one magnetic run in fifty ended in another state."}, "notes": ["A learned potential took the relaxation's first steps, and DFT finished it. No distortion of lower symmetry was looked for, except any that an order of spins or orbitals brings, so the crystal may be unstable against one.", "The hull is built from a list of measured and predicted phases of these elements, in the same method. Most of those were relaxed by a learned potential and then loosely by DFT, which in a few left the potential's cell as it was.", "In our tests the cohesive energies of 22 transition metals missed by 0.4 eV per atom on average, and a compound carries its elements' errors in proportion.", "The states at the Fermi level are averaged over about 0.1 eV.", "A label such as In1 counts that element's sites, in the structure's order.", "The formation energy is relative to bcc Ba, ferromagnetic fcc Ni and tetragonal In.", "Our list of phases has no other structure of this formula, so none was compared."], "values": {"formation_energy_eV_per_atom": -0.258, "energy_above_hull_meV_per_atom": 83, "cohesive_energy_eV_per_atom": 3.44, "band_gap_eV": 0.0, "states_at_fermi_level_per_eV_per_atom": 0.44, "unenhanced_sommerfeld_coefficient_mJ_per_K2_per_mol_of_atoms": 1.03, "density_g_per_cm3": 7.91, "volume_Å3_per_atom": 20.24, "magnetic_order": "none", "dimensions_of_bonding": 3, "is_polar": false, "nearest_neighbours_Å": {"Ni–Ni": 2.55, "Ni–In": 2.6, "Ba–In": 3.35}, "neighbours": {"Ba": "12 In (4 at 3.35, 4 at 3.41 and 4 at 3.60 Å) and 4 Ni at 3.42 Å", "Ni": "2 Ni at 2.55 Å, 6 In at 2.60 to 2.72 Å and 1 Ba at 3.42 Å [1 more Ni at 2.96 Å]", "In1": "4 Ni at 2.68 Å, 4 In at 3.17 Å and 2 Ba at 3.41 Å", "In2": "4 Ni (1 at 2.60, 2 at 2.64 and 1 at 2.72 Å), 2 In at 3.17 Å and 2 Ba at 3.35 and 3.60 Å [5 more In at 3.60 to 3.62 Å]"}, "lowest_mixture_of_other_formulas": [{"formula": "NiIn", "space_group": "P6/mmm", "share_of_atoms": 0.727, "formation_energy_eV_per_atom": -0.222, "structure_is_from": "the Materials Project"}, {"formula": "BaIn2", "space_group": "Imma", "share_of_atoms": 0.273, "formation_energy_eV_per_atom": -0.655, "structure_is_from": "the Materials Project"}], "energy_above_that_mixture_meV_per_atom": 83}, "structure": {"cell": {"a": 6.814, "c": 9.587}, "sites": [["Ba", "2a", 0, 0, 0], ["Ni", "8i", 0.1534, 0.1534, 0.4241], ["In", "4c", 0, 0.5, 0], ["In", "8i", 0.1868, 0.1868, 0.7056]], "relaxed_in": "r²SCAN", "before_relaxation": {"source": "a guess, made by putting other elements into a known structure and scaling its cell", "space_group": "I-42m", "cell": {"a": 6.842, "c": 9.757}, "sites": [["Ba", "2a", 0, 0, 0], ["Ni", "8i", 0.1564, 0.1564, 0.4275], ["In", "4c", 0, 0.5, 0], ["In", "8i", 0.1849, 0.1849, 0.7096]]}}, "notes_on_the_results": {"notes": ["No lower state came from starting with parallel or opposed spins."]}, "run_times": {"relaxation_and_ground_state": ["The learned potential PET-OMat, first guess at the structure, which DFT may not use (11 atoms): 8 s on 4 vCPUs (Intel Xeon).", "r²SCAN single point, 7 runs (11 atoms): from 13 s (144 k-points, light settings) to 24 s (144 k-points, spin-polarised, light settings) on 4 vCPUs (AMD EPYC), summing to 2.2 min.", "r²SCAN single point, 4 runs (spin-polarised, light settings): from 14 s (11 atoms, 144 k-points) to 21 s (22 atoms, 72 k-points) on 16 vCPUs, summing to 63 s.", "r²SCAN relaxation (11 atoms, 192 k-points, 5 steps): 12 s on 16 vCPUs (AMD EPYC).", "r²SCAN single point with band energies (11 atoms, 192 k-points, bands at 106 k-points): 16 s on 16 vCPUs (AMD EPYC).", "Together these used 34 vCPU-minutes."]}}